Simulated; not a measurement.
{"formula": "VCo6Zn5", "space_group": "Cmmm", "property": "magnetic ground state among collinear orders", "method": {"name": "r²SCAN", "program": "dft", "known_error": "On metals of V to Ni other than oxides and halides in our tests, it told rightly whether a magnet has a net moment or is an antiferromagnet in 82 of 96, made strong magnets' net moments 14% too large on average, and gave moments to 13 of 22 that have no magnetic order. Its competing phases and elements may have used any of our builds. Put on one zero, their energies agreed within 0.13 meV per atom in nine of ten, but about one magnetic run in fifty ended in another state."}, "notes": ["The moments are spins alone, and a site's is that within a sphere whose radius is about 0.4 of its atom's shortest bond.", "A label such as Co1 counts that element's sites, in the structure's order.", "r²SCAN puts the magnetic metals Cr, Fe and Co too low in energy beside many of their compounds, so one that has been made can seem unstable, most of all where that element is among its competing phases.", "Plain r²SCAN's moments in the antiferromagnetic metals that we tested were about right where the measured ones are large, but 1 to 2 μB too high where those are about 2 μB or less. Plain r²SCAN also gives moments, small or large, to many metals that have no magnetic order."], "caution": "Some of these results are doubtful; see the notes after them.", "structure": {"cell": {"a": 4.061, "b": 12.199, "c": 5.688}, "sites": [["V", "2a", 0, 0, 0], ["Co", "4l", 0, 0.5, 0.2418], ["Co", "8n", 0, 0.1639, 0.248], ["Zn", "2d", 0, 0, 0.5], ["Zn", "4i", 0, 0.333, 0], ["Zn", "4j", 0, 0.3349, 0.5]], "relaxed_in": "r²SCAN", "starting_structure": "a calculated one from the Alexandria database"}, "values": {"magnetic_order": "antiferromagnetic", "kind_of_order_is_decided_in_this_method": true, "net_moment_μB_per_formula_unit": 0.0, "site_moments_μB": {"Co1": [1.17, -1.17], "Co2": [1.29, -1.29]}, "list_of_orders": [{"order": "the ground state's order (spins opposed in all of the Co1–Co1 pairs at 2.75 Å, all of the Co2–Co2 pairs at 2.82 Å, none of the Co1–Co2 pairs at 2.85 Å, all of the Co2–Co2 pairs at 2.87 Å and all at 2.92 Å)", "energy_meV_per_magnetic_atom": -91}, {"order": "spins opposed in all of the Co2–V pairs at 2.45 Å, none of the Co1–Co1 pairs at 2.75 Å, none of the Co2–Co2 pairs at 2.82 Å, none of the Co1–Co2 pairs at 2.85 Å, all of the Co2–Co2 pairs at 2.87 Å and all at 2.92 Å (0.7 μB on V)", "energy_meV_per_magnetic_atom": -75}, {"order": "spins opposed in all of the Co1–Co1 pairs at 2.75 Å, none of the Co2–Co2 pairs at 2.82 Å, half of the Co1–Co2 pairs at 2.85 Å, none of the Co2–Co2 pairs at 2.87 Å and all at 2.92 Å", "energy_meV_per_magnetic_atom": -62}, {"order": "Co opposed to V (spins opposed in all of the Co2–V pairs at 2.45 Å, none of the Co1–Co1 pairs at 2.75 Å, none of the Co2–Co2 pairs at 2.82 Å, none of the Co1–Co2 pairs at 2.85 Å, none of the Co2–Co2 pairs at 2.87 Å and none at 2.92 Å) (0.6 μB on V)", "energy_meV_per_magnetic_atom": 0}]}, "ground_state": {"method": "r²SCAN", "program": "dft", "energy_above_hull_meV_per_atom": 100}, "notes_on_the_results": {"notes": ["By their coarse meshes of k-points, the list's energies can be several meV off.", "Spins are opposed in all of the Co1–Co1 pairs at 2.75 Å and in all of the Co2–Co2 pairs at 2.82 Å.", "This is the lowest state found from 25 collinear starts. The list's distances and energies, per Co, are from rougher runs with fewer k-points, on one structure close to the final one. With the two compared states relaxed and with the full k-points, this state lies 69 meV per Co below the state whose large Co spins are parallel. The list leaves out further states, from −62 up.", "In the relaxed state with parallel spins, an ion's moment is under half of its size here, so that difference isn't a coupling of the spins."]}}